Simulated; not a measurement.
{"formula": "CoPd3", "space_group": "R-3m", "property": "magnetic moments under pressure", "method": {"name": "r²SCAN, from cells of slightly less and more volume with the shape and atoms relaxed, at 0 K", "program": "dft", "known_error": "In our tests of r²SCAN on three strongly magnetic metals, the net moment's fall with pressure was within 12% of the measured one in two of them, but three times too small in YFe₂, and in 29 crystals whose d ln m/d ln V was 1 or more, another meta-GGA found no magnetic order in half, and typically differed by a factor of two in the rest."}, "notes": ["The remaining notes are on the crystal's structure and ground state.", "r²SCAN puts the magnetic metals Cr, Fe and Co too low in energy beside many of their compounds, so one that has been made can seem unstable, most of all where that element is among its competing phases.", "r²SCAN can give a metal moments that are too large, or that the real one lacks, and can choose the wrong order."], "caution": "Some of these results are doubtful; see the notes after them.", "structure": {"cell": {"a": 2.718, "c": 26.373}, "sites": [["Co", "3a", 0, 0, 0], ["Pd", "3b", 0, 0, 0.5], ["Pd", "6c", 0, 0, 0.2552]], "relaxed_in": "r²SCAN", "starting_structure": "a guess, made by putting other elements into another crystal's structure, and relaxing or resizing it with learned potentials"}, "values": {"log_moment_slope_with_log_volume": 0.12, "hydrostatic_bulk_modulus_GPa": 188}, "ground_state": {"method": "r²SCAN", "program": "dft", "energy_above_hull_meV_per_atom": 30, "magnetic_order": "ferromagnetic"}, "notes_on_the_results": {"notes": ["With 2% less and more volume (steps of 0.02 in ln V), and the shape and atoms relaxed, in the same magnetic order, the pressure changes by +3.96 and −3.55 GPa, which is a bulk modulus of 188 GPa. Each 1% of volume changes a by 0.32% and c by 0.35%.", "The integral of the spin density's size, which is 0.85 μB per atom, changes by −0.25% when squeezed and by +0.22% when stretched, so d ln m/d ln V is 0.12. The net moment changes by −0.004 and +0.004 μB per formula unit.", "Its elastic constants didn't settle whether the structure is mechanically stable, and these results are for it with its symmetry kept.", "The remaining notes are on the crystal's structure and ground state.", "Another structure of this formula, one from Alexandria in space group P4/mmm, lies 26 meV per atom below the crystal."]}, "run_times": {"this_property": ["r²SCAN relaxation in a fixed cell, 5 runs (4 atoms, 3,456 k-points, spin-polarised): from 15 s (1 step) to 28 s (3 steps) on 16 vCPUs (AMD EPYC), summing to 99 s."]}}